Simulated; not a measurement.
{"formula": "Mg6CoMnO8", "space_group": "P4/mmm", "property": "phonon spectrum", "method": {"name": "harmonic phonons by finite displacements in r²SCAN+U", "program": "The DFT code for the forces and phonopy 4.13 for the interpolation, with our own scripts for the force constants and sums", "known_error": "In our tests of r²SCAN on magnetic insulators, mostly with a U, the highest optical frequency at Γ, without any longitudinal shift, was typically 1% from the measured one and at worst 35% (17 crystals), and the entropy, which lacks the spins' part, up to 22% too low (4)."}, "notes": ["The force constants are from frozen waves at 6 distinct wavevectors, on a superlattice that is at least 8 Å across.", "Its magnetic state has less symmetry than its space group, as has any distortion that comes with it, which can split modes, and where it makes two kinds of one named point, the softer is listed.", "The LO–TO splitting is from Born charges and ε∞ found by perturbation theory with PBEsol+U, on the crystal as relaxed in PBEsol+U, with a U of 3.32 eV on Co and 3.9 eV on Mn, so the longitudinal modes and the highest frequency are less sure than the rest.", "The optical frequencies at Γ are without the shift of the longitudinal modes.", "On a superlattice under 10 Å across the displacements may be off by 5% or more, since it has few of the long waves on which they rest.", "The sums over the modes are given whether or not the crystal survives to each temperature, and leave out anharmonicity, thermal expansion and the spins' part.", "An instability between the calculated wavevectors could be missed, as could a weak one to a uniform strain.", "The Debye temperature is that of a Debye spectrum with the same mean frequency, and can lie far from the usual one, which rests on the sound waves.", "The dispersion's lines are in the reciprocal axes of the conventional cell, and run from Γ up to the wave that doubles the primitive cell. A point with * is interpolated, which is least sure for the lowest branches, and can make a real mode imaginary. At ζ = 0 the longitudinal modes have their shift for that direction. On a superlattice under 10 Å across, a low mode with * can be off by half or more, as one was in our test of HfVGe. The moments make some equivalent directions unlike. Each line is only one of those, and its indices don't say which.", "The remaining notes are on the crystal's structure and ground state.", "In our tests on oxides, the gap in r²SCAN with a U missed measured ones by 0.5 eV on average, and was about as often too wide as too narrow.", "r²SCAN+U can choose the wrong magnetic order, or give one to a crystal that really has none."], "caution": "Some of these results are doubtful; see the notes after them.", "structure": {"cell": {"a": 4.25, "c": 8.493}, "sites": [["Mg", "1a", 0, 0, 0], ["Mg", "1b", 0, 0, 0.5], ["Mg", "4i", 0, 0.5, 0.2472], ["Co", "1c", 0.5, 0.5, 0], ["Mn", "1d", 0.5, 0.5, 0.5], ["O", "2e", 0, 0.5, 0.5], ["O", "2f", 0, 0.5, 0], ["O", "2g", 0, 0, 0.2499], ["O", "2h", 0.5, 0.5, 0.2449]], "relaxed_in": "r²SCAN+U (U = 2.3 eV on Co and 1.7 eV on Mn)", "starting_structure": "a calculated one from the Materials Project"}, "values": {"has_imaginary_modes": false, "highest_frequency_cm-1": 654, "optical_frequencies_at_gamma_cm-1": [158, 162, 205, 206, 214, 217, 220, 245, 275, 275, 276, 309, 310, 311, 313, 322, 360, 361, 361, 367, 369, 375, 385, 387, 387, 387, 390, 393, 397, 409, 414, 435, 439, 444, 445, 448, 473, 473, 488, 489, 524, 528, 528, 558, 615], "highest_longitudinal_frequency_at_gamma_cm-1": 652, "frequencies_at_zone_boundary_cm-1": {"Z": [102, 104, 104, 104, 154, 162, 216, 220, 220, 225, 241, 254, 284, 285, 290, 291, 294, 302, 366, 369, 370, 370, 372, 376, 380, 380, 381, 382, 384, 403, 404, 410, 414, 432, 439, 441, 446, 451, 459, 460, 505, 506, 515, 522, 522, 537, 642, 654], "X": [158, 162, 197, 204, 205, 206, 208, 246, 246, 249, 303, 303, 308, 310, 311, 314, 315, 319, 322, 331, 335, 358, 358, 361, 363, 363, 381, 385, 395, 401, 405, 406, 413, 416, 418, 436, 451, 458, 472, 475, 487, 498, 540, 542, 553, 561, 598, 622], "R": [175, 179, 180, 188, 201, 203, 240, 246, 249, 255, 264, 268, 306, 309, 319, 321, 322, 329, 347, 348, 348, 349, 361, 369, 372, 373, 376, 380, 385, 394, 396, 398, 402, 404, 410, 426, 459, 460, 462, 497, 497, 505, 508, 521, 565, 572, 609, 626], "A": [186, 198, 209, 210, 211, 213, 250, 251, 253, 254, 263, 264, 266, 267, 278, 279, 302, 331, 331, 332, 334, 338, 339, 348, 351, 371, 376, 377, 395, 395, 396, 418, 419, 425, 426, 428, 444, 450, 467, 470, 544, 544, 553, 554, 564, 566, 595, 624], "M": [189, 197, 208, 209, 211, 215, 246, 248, 254, 255, 255, 261, 262, 300, 300, 302, 316, 327, 327, 328, 328, 331, 332, 332, 332, 342, 355, 361, 363, 389, 395, 411, 424, 425, 438, 462, 469, 470, 474, 535, 539, 540, 543, 545, 546, 558, 590, 620]}, "dispersion_cm-1": {"(ζ, 0, 0)": {"ζ = 0": [0, 0, 0, 158, 163, 205, 206, 214, 217, 221, 245, 275, 275, 276, 309, 310, 311, 313, 322, 360, 361, 364, 368, 375, 384, 385, 387, 387, 390, 393, 397, 409, 414, 434, 438, 444, 445, 448, 473, 473, 488, 488, 516, 524, 528, 558, 615, 651], "ζ = 1/4*": [103, 103, 155, 179, 182, 199, 218, 221, 245, 247, 249, 265, 287, 288, 297, 307, 318, 332, 349, 350, 356, 362, 369, 373, 376, 380, 384, 387, 396, 396, 399, 401, 409, 413, 424, 443, 448, 451, 460, 480, 504, 512, 513, 517, 526, 567, 614, 640], "ζ = 1/2": [158, 162, 197, 204, 205, 206, 208, 246, 246, 249, 303, 303, 308, 310, 311, 314, 315, 319, 322, 331, 335, 358, 358, 361, 363, 363, 381, 385, 395, 401, 405, 406, 413, 416, 418, 436, 451, 458, 472, 475, 487, 498, 540, 542, 553, 561, 598, 622]}, "(ζ, ζ, 0)": {"ζ = 0": [0, 0, 0, 158, 163, 205, 206, 215, 218, 220, 245, 275, 275, 276, 309, 310, 311, 313, 322, 360, 361, 367, 368, 375, 385, 385, 387, 387, 390, 393, 397, 408, 414, 433, 439, 444, 445, 448, 473, 473, 488, 488, 516, 524, 528, 558, 615, 649], "ζ = 1/4*": [120, 138, 178, 193, 208, 209, 217, 236, 238, 254, 258, 263, 269, 275, 290, 306, 341, 346, 347, 348, 364, 366, 369, 370, 371, 378, 381, 383, 393, 398, 398, 401, 403, 410, 415, 428, 448, 454, 455, 476, 503, 526, 531, 531, 540, 577, 617, 642], "ζ = 1/2": [189, 197, 208, 209, 211, 215, 246, 248, 254, 255, 255, 261, 262, 300, 300, 302, 316, 327, 327, 328, 328, 331, 332, 332, 332, 342, 355, 361, 363, 389, 395, 411, 424, 425, 438, 462, 469, 470, 474, 535, 539, 540, 543, 545, 546, 558, 590, 620]}, "(0, 0, ζ)": {"ζ = 0": [0, 0, 0, 158, 163, 205, 206, 214, 218, 220, 245, 275, 275, 276, 310, 311, 313, 313, 322, 360, 361, 362, 367, 375, 385, 387, 387, 387, 388, 393, 397, 408, 414, 435, 439, 441, 445, 448, 473, 473, 488, 489, 512, 528, 528, 557, 615, 648], "ζ = 1/4*": [54, 54, 82, 141, 143, 211, 214, 217, 219, 223, 228, 275, 277, 278, 282, 302, 303, 315, 352, 363, 365, 366, 368, 375, 380, 383, 385, 386, 387, 398, 401, 409, 414, 433, 439, 441, 446, 450, 464, 465, 497, 498, 513, 526, 526, 546, 630, 651], "ζ = 1/2": [102, 104, 104, 104, 154, 162, 216, 220, 220, 225, 241, 254, 284, 285, 290, 291, 294, 302, 366, 369, 370, 370, 372, 376, 380, 380, 381, 382, 384, 403, 404, 410, 414, 432, 439, 441, 446, 451, 459, 460, 505, 506, 515, 522, 522, 537, 642, 654]}}, "density_of_states": {"bin_width_cm-1": 40, "percent_of_modes": [0, 0, 1, 2, 5, 9, 10, 7, 13, 18, 12, 7, 5, 6, 2, 3, 1]}, "mean_frequency_cm-1": 365, "mean_frequency_by_element_cm-1": {"Mg": 331, "Co": 228, "Mn": 231, "O": 425}, "debye_temperature_of_the_mean_frequency_K": 701, "widest_gap_cm-1": 11, "branch_groups": [{"branches": 46, "range_cm-1": [0, 579], "kinetic_energy_percent": {"O": 49, "Mg": 38}}, {"branches": 2, "range_cm-1": [590, 654], "kinetic_energy_percent": {"O": 77, "Mg": 20}}], "zero_point_energy_meV_per_atom": 67.9, "vibrational_free_energy_meV_per_atom": {"50 K": 68, "100 K": 67, "200 K": 62, "298 K": 49, "600 K": -25, "1000 K": -179}, "vibrational_entropy_J_per_K_mol_atoms": {"50 K": 0.2, "100 K": 2.0, "200 K": 8.8, "298 K": 15.6, "600 K": 30.7, "1000 K": 42.9}, "isochoric_heat_capacity_J_per_K_mol_atoms": {"50 K": 0.8, "100 K": 5.3, "200 K": 14.6, "298 K": 19.2, "600 K": 23.3, "1000 K": 24.3}, "isochoric_specific_heat_at_298_K_J_per_g_K": 0.791, "mean_on_site_force_constant_N_per_m": {"Mg": 170, "Co": 207, "Mn": 200, "O": 180}, "rms_displacement_along_one_axis_at_298_K_Å": {"Mg": 0.066, "Co": 0.06, "Mn": 0.062, "O": 0.066}, "rms_displacement_along_one_axis_at_0_K_Å": {"Mg": 0.048, "Co": 0.038, "Mn": 0.039, "O": 0.052}, "rms_displacement_by_axis_at_298_K_Å": {"Mg": {"c": 0.066, "perpendicular to c": 0.067}, "Co": {"c": 0.058, "perpendicular to c": 0.061}, "Mn": {"c": 0.064, "perpendicular to c": 0.061}, "O": {"c": 0.066, "perpendicular to c": 0.066}}}, "ground_state": {"method": "r²SCAN+U", "program": "dft", "energy_above_hull_meV_per_atom": 16, "magnetic_order": "antiferromagnetic"}, "notes_on_the_results": {"notes": ["The zone's boundary is listed only where a wave doubles the cell. The softest mode there has 40% of its kinetic energy on Co, 32% on Mg and 27% on O, and moves the atoms mostly perpendicular to c. Co moves furthest.", "The forces are those of its calculated antiferromagnetic order at 0 K.", "Its d or f orbitals are ordered, and how its modes split depends on which of their states the search found.", "The remaining notes are on the crystal's structure and ground state.", "The lowest calculated mixture of competing phases rests on the fitted energy of Co, with which that metal's compounds are usually off by 0.1 eV for each of its atoms, and seldom by over 0.3. Alloys and other metal-rich compounds of Co are left out in r²SCAN+U, and one of them might lower the mixture."]}, "run_times": {"this_property": ["r²SCAN+U single point, 134 runs (spin-polarised): from 18 s (32 atoms, 72 k-points) to 2.8 min (64 atoms, 36 k-points) on 16 vCPUs, summing to 2.4 h.", "PBEsol+U single point, 2 runs (32 atoms, 36 k-points, spin-polarised): 39 to 41 s each on 4 vCPUs (AMD EPYC).", "PBEsol+U search for the lowest filling of the orbitals (32 atoms, 8 k-points, spin-polarised, light settings): 3.2 min on 4 vCPUs (AMD EPYC).", "PBEsol+U relaxation, 2 runs (32 atoms, spin-polarised): 19 s (108 k-points, 2 steps) and 34 s (36 k-points, 6 steps) on 16 vCPUs.", "PBEsol+U single point with band energies, 2 runs (32 atoms, 108 k-points, spin-polarised): 24 s (bands at 31 k-points) and 30 s (bands at 96 k-points) on 16 vCPUs (AMD EPYC).", "PBEsol+U DFPT permittivity and Born charges with their ground state (32 atoms, 60 k-points, further k-points of its own for the field's response, spin-polarised): 3.5 min on 16 vCPUs (AMD EPYC).", "phonopy, phonon spectrum and thermal properties from given force constants (16 atoms): 6 s on 4 vCPUs (AMD EPYC).", "phonopy, phonon density of states from given force constants (16 atoms): 5 s on 4 vCPUs (AMD EPYC).", "phonopy, phonon dispersion from given force constants (16 atoms): 2 s on 4 vCPUs (AMD EPYC).", "Together these used 39 vCPU-hours."]}}